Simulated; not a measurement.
{"formula": "Pt8Te", "space_group": "I4/mmm", "property": "electric field gradients and quadrupole couplings", "method": {"name": "r²SCAN", "program": "dft", "known_error": "These runs use's own PAW data, which differ from the ground state's."}, "notes": ["The gradients are for atoms at rest. Vzz is the tensor's principal value of largest size. A site's number counts its element's sites in the structure's order.", "Spin–orbit coupling is left out, which can move the gradients at and beside Pt and Te. In our tests it moved some heavy elements' by next to nothing, and Bi's in Bi₂Se₃ by over half."], "caution": "Some of these results are doubtful; see the notes after them.", "structure": {"cell": {"a": 8.505, "c": 3.976}, "sites": [["Pt", "8h", 0.3316, 0.3316, 0], ["Pt", "8i", 0.3349, 0, 0], ["Te", "2a", 0, 0, 0]], "relaxed_in": "r²SCAN", "starting_structure": "a calculated one from the Alexandria database"}, "values": {"sites": {"Pt1": {"Vzz_1e21_V_per_m2": -6.36, "asymmetry": 0.11, "Vzz_axis": "at right angles to c"}, "Pt2": {"Vzz_1e21_V_per_m2": 6.09, "asymmetry": 0.32, "Vzz_axis": "at right angles to c (along its bonds to Pt and Te)"}, "Te": {"Vzz_1e21_V_per_m2": -1.78, "asymmetry": 0.0}}}, "ground_state": {"method": "r²SCAN", "program": "dft", "energy_above_hull_meV_per_atom": 118, "magnetic_order": "none"}, "notes_on_the_results": {"notes": ["By Löwdin's projections in the DFT code, Pt1's d orbitals hold 9.05 electrons, and dxy + dx²−y² − (dxz + dyz)/2 − dz² is +0.04, with z along the axis of Vzz; Pt2's d orbitals hold 9.00 electrons, and dxy + dx²−y² − (dxz + dyz)/2 − dz² is −0.03, with z along the axis of Vzz. These counts move charge from anions to cations, so they compare only between sites with like neighbours, and to about 0.03 electron. A positive imbalance makes Vzz more positive, but uneven p orbitals, which aren't counted, often outweigh it.", "The gradient at Pt1 and Pt2 is what is left of large parts that cancel.", "At Te, a coarser mesh of k-points may change the gradient by up to a quarter, or by 0.04 × 10²¹ V/m² where it is small.", "We haven't compared a gradient at Pt1 and Pt2 with measurement, so the known error doesn't cover it."]}, "run_times": {"this_property": ["r²SCAN single point with electric field gradients (9 atoms, 3,000 k-points): 74 s on 4 vCPUs (Intel Xeon).", "r²SCAN single point with electric field gradients on a coarser k-mesh as a check (9 atoms, 1,296 k-points): 73 s on 4 vCPUs (Intel Xeon).", "r²SCAN single point (9 atoms, 648 k-points): 28 s on 4 vCPUs (AMD EPYC).", "Together these used 12 vCPU-minutes."]}}